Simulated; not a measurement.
{"formula": "C13H14BrNO3", "space_group": "C2", "property": "Bader charges", "method": {"name": "r²SCAN+rVV10, with Bader's analysis of the density", "program": "our DFT code", "known_error": "In our tests on over 100 crystals, our DFT code's and VASP's mean charges of an element differed by 0.01 e in the median, and by about 0.3 e at most, in perchlorates, where our DFT code's match a calculation with all the electrons."}, "notes": ["Sites are numbered by element in the order of the structure's list, and are given only where an element's atoms differ by 0.05 e or more.", "A Bader charge is not an oxidation state: in a salt it's usually smaller, and in an alloy it also counts how the atoms share the space.", "Our own script averages the atoms' charges, and gives any maximum of the density on a bond between two like atoms of a non-metal or metalloid to those atoms.", "The remaining notes are on the crystal's structure and ground state.", "In a crystal of molecules, the gap in r²SCAN+rVV10 was typically 35 to 45% narrower than by G₀W₀ in our tests."], "structure": {"cell": {"a": 20.498, "b": 5.743, "c": 11.565, "beta": 115.88}, "sites": [["C", "4c", 0.0344, 0, 0.3093], ["C", "4c", 0.0374, 0.1687, 0.2254], ["C", "4c", 0.0705, 0.7897, 0.322], ["C", "4c", 0.0777, 0.1281, 0.1568], ["C", "4c", 0.1103, 0.7485, 0.2527], ["C", "4c", 0.1095, 0.7742, 0.9579], ["C", "4c", 0.1149, 0.9185, 0.1706], ["C", "4c", 0.1566, 0.881, 0.092], ["C", "4c", 0.1855, 0.4782, 0.7247], ["C", "4c", 0.205, 0.5294, 0.062], ["C", "4c", 0.2137, 0.5952, 0.6384], ["C", "4c", 0.2158, 0.3953, 0.5535], ["C", "4c", 0.2168, 0.2328, 0.7416], ["H", "4c", 0.0036, 0.0317, 0.3637], ["H", "4c", 0.0085, 0.3316, 0.2138], ["H", "4c", 0.0531, 0.7518, 0.9395], ["H", "4c", 0.0677, 0.6575, 0.3866], ["H", "4c", 0.0806, 0.2603, 0.0919], ["H", "4c", 0.1127, 0.8756, 0.8809], ["H", "4c", 0.1397, 0.5864, 0.265], ["H", "4c", 0.1652, 0.3801, 0.4655], ["H", "4c", 0.1785, 0.0474, 0.079], ["H", "4c", 0.1809, 0.7426, 0.5853], ["H", "4c", 0.1816, 0.1009, 0.7524], ["H", "4c", 0.1963, 0.5674, 0.8136], ["H", "4c", 0.2316, 0.1604, 0.3022], ["H", "4c", 0.239, 0.9088, 0.4718], ["O", "4c", 0.14, 0.5477, 0.9588], ["O", "4c", 0.2245, 0.1861, 0.6279], ["O", "4c", 0.2456, 0.3672, 0.0744], ["N", "4c", 0.2149, 0.7093, 0.1442], ["Br", "4c", 0.0786, 0.4578, 0.6339]], "relaxed_in": "r²SCAN+rVV10", "starting_structure": "a measured one from the Crystallography Open Database"}, "values": {"mean_charges_e": {"C": 0.31, "H": 0.07, "O": -1.17, "N": -1.24, "Br": -0.18}, "charges_of_unlike_sites_e": {"C1": -0.04, "C2": -0.05, "C3": -0.05, "C4": -0.06, "C5": -0.05, "C6": 0.45, "C7": -0.05, "C8": 0.37, "C9": -0.02, "C10": 2.14, "C11": 0.01, "C12": 0.45, "C13": 0.9, "H1": 0.06, "H2": 0.06, "H3": 0.06, "H4": 0.06, "H5": 0.04, "H6": 0.07, "H7": 0.07, "H8": 0.03, "H9": 0.08, "H10": 0.07, "H11": 0.09, "H12": 0.15, "H13": 0.04, "H14": 0.06, "O1": -1.13, "O2": -1.1, "O3": -1.27}, "mean_basin_volumes_Å3": {"C": 8.9, "H": 6.4, "O": 15.1, "N": 10.4, "Br": 36.2}}, "ground_state": {"method": "r²SCAN+rVV10", "program": "our DFT code", "energy_above_hull_meV_per_atom": 235, "magnetic_order": "none"}, "notes_on_the_results": {"notes": ["The basins leave out 3% of the cell, where the density is under 0.001 electrons per bohr³.", "The remaining notes are on the crystal's structure and ground state.", "Its volume ends 5% smaller than in the measured structure from which it began. The calculation leaves out thermal and zero-point expansion."]}, "run_times": {"this_property": ["Our DFT code, r²SCAN+rVV10 single point with Bader charges (64 atoms, 80 k-points): 72 s on 16 vCPUs (Intel Xeon)."]}}